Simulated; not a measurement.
{"formula": "TlCdFe2Br8", "space_group": "P1", "property": "band gap", "method": {"name": "HSE06, without phonons or spin–orbit coupling, but for the values that name the coupling", "program": "dft", "known_error": "In our tests on 44 magnetic insulators of 3d metals, HSE06 missed the measured gap, mostly an edge of absorption, by 0.7 eV on average, and was usually too wide."}, "notes": ["Whether the gap is direct is judged in the zone of the magnetic cell, which is twice as large as the crystal's primitive cell and folds its bands.", "That is with the moments along c, and is only an estimate, since a magnet's band edges may be other states in the two methods.", "The remaining notes are on the crystal's structure and ground state.", "r²SCAN+U+rVV10 can choose the wrong magnetic order, or give one to a crystal that really has none.", "With a U, an order of the d orbitals can distort a crystal far more than it really does."], "values": {"band_gap_eV": 1.75, "gap_type": "direct", "least_direct_gap_eV": 1.75, "band_gap_with_spin_orbit_eV": 1.75, "sizes_of_the_largest_moments_within_atomic_spheres_μB": {"Fe": 3.91, "Br": 0.16}}, "structure": {"cell": {"a": 6.546, "b": 6.562, "c": 9.54, "alpha": 83.18, "beta": 84.05, "gamma": 70.88}, "sites": [["Tl", "1a", 0, 0, 0], ["Cd", "1a", 0.0369, 0.9373, 0.4736], ["Fe", "1a", 0.3961, 0.3069, 0.2658], ["Fe", "1a", 0.63, 0.5371, 0.7061], ["Br", "1a", 0.2441, 0.668, 0.7125], ["Br", "1a", 0.2709, 0.1928, 0.5031], ["Br", "1a", 0.2849, 0.713, 0.2619], ["Br", "1a", 0.3668, 0.2144, 0.0345], ["Br", "1a", 0.7372, 0.1553, 0.6971], ["Br", "1a", 0.7431, 0.5998, 0.9148], ["Br", "1a", 0.7612, 0.6871, 0.4919], ["Br", "1a", 0.7983, 0.2333, 0.2774]], "relaxed_in": "r²SCAN+U+rVV10 (U = 2.5 eV on Fe)", "starting_structure": "a calculated one from the Alexandria database"}, "ground_state": {"method": "r²SCAN+U+rVV10", "program": "dft", "energy_above_hull_meV_per_atom": 77, "band_gap_eV": 1.22, "band_gap_with_spin_orbit_eV": 1.22, "magnetic_order": "antiferromagnetic"}, "notes_on_the_results": {"notes": ["Spin–orbit coupling doesn't change the gap in r²SCAN+U+rVV10 on this structure, and so is taken not to change HSE06's.", "The remaining notes are on the crystal's structure and ground state.", "The crystal's relaxation began in space group C2/m with 12 atoms in the primitive cell, and didn't keep that symmetry."]}, "run_times": {"this_property": ["HSE06 single point with band energies (24 atoms, 12 k-points, bands at 4 k-points, spin-polarised): 3.0 min on 32 vCPUs (Intel Xeon)."]}}